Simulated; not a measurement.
{"formula": "In2NpSbO8", "space_group": "Cmmm", "property": "magnetic ground state among collinear orders", "method": {"name": "r²SCAN", "program": "dft", "known_error": "On compounds of Ce, Yb and the actinides in our tests, it told rightly whether a magnet has a net moment or is an antiferromagnet in 29 of 41, and gave moments to 30 of 43 that have no magnetic order."}, "notes": ["The moments are spins alone, and a site's is that within a sphere whose radius is about 0.4 of its atom's shortest bond.", "A label such as O1 counts that element's sites, in the structure's order.", "The values with spin–orbit coupling rest on a further run, with no atom moved and the spins started along c. All the others leave it out. A small change in an actinide's spin doesn't show that the coupling matters little.", "A partly filled 5f shell has several states in r²SCAN, and a calculation can end in one that is up to 0.1 eV per atom above the lowest, with another gap and another ranking of the magnetic orders.", "The moments on neptunium are the spins alone, without the orbital moment, which opposes the spin and is usually as large or larger. The real moments on neptunium, and their order, may be quite different, or they may vanish.", "r²SCAN puts the filled 5f levels of neptunium too high and the empty ones too low, so the real gap may be much wider than r²SCAN's, as it was by 1.5 to 2 eV in our tests of three dioxides.", "With spin–orbit coupling a gap in r²SCAN is usually too narrow, so it needn't be nearer the real one than the gap without."], "caution": "Some of these results are doubtful; see the notes after them.", "values": {"magnetic_order": "antiferromagnetic", "kind_of_order_is_decided_in_this_method": true, "net_moment_μB_per_formula_unit": 0.0, "site_moments_μB": {"Np": [1.76, -1.76], "O1": [0.07, -0.07]}, "with_spin_orbit": {"sizes_of_spin_moments_μB": {"Np": 1.65}}, "without_it_on_the_same_k_points": {"sizes_of_spin_moments_μB": {"Np": 1.76}}, "list_of_orders": [{"order": "the ground state's order (spins opposed in half of the Np–Np pairs at 4.80 Å and all at 6.76 Å)", "energy_meV_per_magnetic_atom": -4.0}, {"order": "spins opposed in half of the Np–Np pairs at 4.80 Å and none at 6.76 Å", "energy_meV_per_magnetic_atom": -2.5}, {"order": "spins opposed in all of the Np–Np pairs at 4.80 Å and all at 6.76 Å", "energy_meV_per_magnetic_atom": -1.5}, {"order": "spins opposed in none of the Np–Np pairs at 4.80 Å and all at 6.76 Å", "energy_meV_per_magnetic_atom": -1.0}, {"order": "parallel spins", "energy_meV_per_magnetic_atom": 0}]}, "structure": {"cell": {"a": 6.723, "b": 6.865, "c": 6.757}, "sites": [["In", "4k", 0, 0, 0.2624], ["Np", "2b", 0.5, 0, 0], ["Sb", "2c", 0.5, 0, 0.5], ["O", "4g", 0.1973, 0, 0], ["O", "4h", 0.2088, 0, 0.5], ["O", "8n", 0, 0.3136, 0.2695]], "relaxed_in": "r²SCAN", "starting_structure": "a calculated one from the Alexandria database"}, "ground_state": {"method": "r²SCAN", "program": "dft", "energy_above_hull_meV_per_atom": 37}, "notes_on_the_results": {"notes": ["By their coarse meshes of k-points, the list's energies can be several meV off.", "Spins are opposed in half of the Np–Np pairs at 4.80 Å and in all at 6.72 Å. The spins form alternating (111) layers, 3.9 Å apart.", "This is the lowest state found from seven collinear starts. The list's distances and energies, per Np, are from rougher runs with fewer k-points, on the structure relaxed from parallel spins. With the full k-points, and relaxed only where that promised a gain, this state lies 3.9 meV per Np below parallel spins. Relaxing this order promised next to no gain, so its structure is the one to which the parallel start relaxed. The list leaves out further states, from +0.5 up."]}}